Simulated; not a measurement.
{"formula": "Ba2SrAs4", "space_group": "Fdd2", "property": "point defect", "of": {"defect": "Sn on As's site", "site": ["As", "16b", 0.0819, 0, 0.0145]}, "method": {"name": "HSE06 supercell at one k-point, with the atoms held where r²SCAN+rVV10 left them after a search in PBEsol, and corrected for its size", "program": "VASP 6.6.1, with our DFT code for the band gap and the permittivities, and pydefect 0.10.1 for the correction"}, "notes": ["Only the nearest neighbours are listed, so longer bonds may be left out."], "caution": "Some of these results are doubtful; see the notes after them.", "values": {"host_band_gap_eV": 1.18, "stable_charges": [1, 0, -1], "transition_levels": [{"charges": "+1/0", "above_valence_band_eV": 0.07, "below_conduction_band_eV": 1.11}, {"charges": "0/-1", "above_valence_band_eV": 0.71, "below_conduction_band_eV": 0.47}]}, "structure": {"cell": {"a": 15.409, "b": 18.753, "c": 6.078}, "sites": [["Ba", "16b", -0.0008, 0.168, 0], ["Sr", "8a", 0, 0, 0.5172], ["As", "16b", 0.0819, 0, 0.0145], ["As", "16b", 0.0943, 0.3287, 0.9967]], "relaxed_in": "r²SCAN+rVV10", "starting_structure": "a calculated one, made by putting other elements into a structure from the Materials Project or the Crystallography Open Database and relaxing it with the learned potential PET-OMat"}, "ground_state": {"method": "r²SCAN+rVV10", "program": "our DFT code", "energy_above_hull_meV_per_atom": 7, "magnetic_order": "none"}, "notes_on_the_results": {"notes": ["Charges from +1 to −1 were calculated, in a supercell of 56 atoms whose images lie 12.2 Å apart. There, at one mean-value k-point, away from Γ, VASP relaxed ten defect structures with PBEsol, and then, with r²SCAN+rVV10, the best at each charge that the defect held. A relaxation stops, often at its first step in the second functional, once it is predicted to gain under 4 meV more in the first or 8 meV in the second, and that gain is counted. One that runs out of steps may have up to 50 meV left. The size correction (after Kumagai and Oba) uses a static permittivity of 13.5 to 18.7 by axis. Of two sites it is on the one that is lowest at a charge of −1, by 0.49 eV in PBEsol. Its other charges were started only there, and on another site its levels may differ.", "VASP then ran HSE06 on four of the defect's structures and on the perfect cell, with the atoms held. Those are the states that were stable in r²SCAN or might become so, and the hybrid hasn't tested any other charge. The valence-band top is the perfect cell's highest level, moved by r²SCAN's step from its k-point to the true top, and the gap of 1.2 eV is HSE06's by our DFT code.", "As the Fermi level rises through the gap, the defect's charge goes from +1 to 0, then −1. (+1/0) lies 0.07 eV above the valence-band top and 1.11 eV below the conduction-band bottom. (0/−1) lies 0.71 eV above the valence-band top and 0.47 eV below the conduction-band bottom.", "Counting from the valence-band top, the study from r²SCAN+rVV10's energies, in the same gap, has (+1/0) at 0.15 eV; (0/−1) at 0.72 eV.", "At a charge of −1, it has 2 As at 2.68 Å, where As had 2 As at 2.47 to 2.52 Å. At a charge of 0, with one unpaired electron and 50% of the atoms' spin on one Sn, it has 2 As at 2.61 to 2.70 Å, where As had 2 As at 2.47 to 2.52 Å. At a charge of +1, it has 2 As at 2.58 to 2.67 Å, where As had 2 As at 2.47 to 2.52 Å.", "The level (+1/0) lies so near the valence-band top that the charge +1 may not be stable.", "The remaining notes are on the crystal's structure and ground state.", "At its size, the gap in r²SCAN+rVV10 is typically 20 to 40% too narrow, by our tests, and can be under half the real one."], "on_the_method": {"known_error": "Only two deep acceptors' levels were checked, which were 0.06 and 0.13 eV deeper than measured."}}, "run_times": {"this_property": ["Our DFT code, r²SCAN single point, 2 runs (14 atoms): 17 s (24 k-points) and 42 s (96 k-points) on 4 vCPUs (AMD EPYC).", "Our DFT code, r²SCAN single point with band energies (14 atoms, 48 k-points, bands at 88 k-points): 30 s on 16 vCPUs (AMD EPYC).", "Our DFT code, r²SCAN single point with band energies (14 atoms, 48 k-points, bands at 4 k-points): 28 s on 4 vCPUs (AMD EPYC).", "Our DFT code, HSE06 single point with band energies (14 atoms, 45 k-points, bands at 2 k-points): 4.7 min on 16 vCPUs (AMD EPYC).", "Our DFT code, r²SCAN single point with band energies (14 atoms, 75 k-points, bands at 4 k-points): 45 s on 4 vCPUs (Intel Xeon).", "Our DFT code, r²SCAN DFPT Γ-point phonons, permittivity and Born charges with their ground state (14 atoms, 48 k-points, further k-points of its own for the field's response): 2.4 min on 16 vCPUs (AMD EPYC).", "pydefect, finite-size charge corrections, 31 runs: 2 to 4 s each on 4 vCPUs (AMD EPYC), summing to 78 s.", "Its runs, timed or not, include those on the perfect crystal, and the semilocal search for the defect's structures."]}}